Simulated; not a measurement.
{"formula": "YMn2GeN", "space_group": "Cmcm", "property": "electric field gradients and quadrupole couplings", "method": {"name": "r²SCAN", "program": "dft", "known_error": "In our tests on 74 crystals, none a known magnet or with a U, 83 quadrupole couplings lay typically 10% from the measured ones, but small ones can be far off, and in four salts with nearly degenerate d orbitals Fe's Mössbauer splittings were mostly 1.6 to 3 times too large."}, "notes": ["The gradients are for atoms at rest. Vzz is the tensor's principal value of largest size. A coupling is the size of eQVzz/h, for the isotope's tabulated quadrupole moment Q (Stone, IAEA, INDC(NDS)-0833, 2021).", "The gradients are those of the magnetic state, whose order, uneven filling of the orbitals or slight distortion can give a site a gradient or an asymmetry that the structure's symmetry forbids. Where it makes a site's atoms differ, the largest is given. An NQR line leaves out the hyperfine field of that order, which would split it.", "The remaining notes are on the crystal's structure and ground state.", "r²SCAN can give a metal moments that are too large, or that the real one lacks, and can choose the wrong order."], "caution": "Some of these results are doubtful; see the notes after them.", "structure": {"cell": {"a": 3.611, "b": 11.327, "c": 7.35}, "sites": [["Y", "4c", 0, 0.4654, 0.25], ["Mn", "8f", 0, 0.1622, 0.0506], ["Ge", "4c", 0, 0.7379, 0.25], ["N", "4a", 0, 0, 0]], "relaxed_in": "r²SCAN", "starting_structure": "a calculated one from the Alexandria database"}, "values": {"sites": {"Y": {"Vzz_1e21_V_per_m2": 2.13, "asymmetry": 0.6}, "Mn": {"Vzz_1e21_V_per_m2": 4.32, "asymmetry": 0.78, "Vzz_axis": "along a", "isotope": "55Mn", "quadrupole_coupling_size_MHz": 34.5, "highest_NQR_line_MHz": 9.45}, "Ge": {"Vzz_1e21_V_per_m2": -4.53, "asymmetry": 0.35, "isotope": "73Ge", "quadrupole_coupling_size_MHz": 21.5, "highest_NQR_line_MHz": 3.54}, "N": {"Vzz_1e21_V_per_m2": -1.98, "asymmetry": 0.29, "isotope": "14N", "quadrupole_coupling_size_MHz": 0.981, "highest_NQR_line_MHz": 0.806}}}, "ground_state": {"method": "r²SCAN", "program": "dft", "energy_above_hull_meV_per_atom": 37, "magnetic_order": "antiferromagnetic"}, "notes_on_the_results": {"notes": ["By Löwdin's projections, Mn's d orbitals hold 5.65 electrons, and dxy + dx²−y² − (dxz + dyz)/2 − dz² is 0.00, with z along the axis of Vzz. These counts move charge from anions to cations, so they compare only between sites with like neighbours, and to about 0.03 electron. A positive imbalance makes Vzz more positive, but uneven p orbitals, which aren't counted, often outweigh it.", "At Y, Ge and N, a coarser mesh of k-points may change the gradient by up to a quarter, or by 0.04 × 10²¹ V/m² where it is small."]}, "run_times": {"this_property": ["r²SCAN single point with electric field gradients, 2 runs (10 atoms, spin-polarised): 75 s (1,344 k-points) and 2.2 min (2,688 k-points) on 16 vCPUs (AMD EPYC).", "r²SCAN single point (10 atoms, 600 k-points, spin-polarised): 51 s on 16 vCPUs (AMD EPYC).", "Together these used 69 vCPU-minutes."]}}